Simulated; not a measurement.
{"formula": "La12InSn3", "space_group": "P4/mmm", "property": "plasma frequency and Fermi velocity", "method": {"name": "r²SCAN", "program": "The DFT code and BoltzTraP2 26.3.1", "known_error": "In our tests on 28 metals, its plasma frequencies missed the measured ones by 13% in the median and were mostly too high, most of all in the magnets Fe and FeSn, at 1.7 and 2.6 times the measured."}, "notes": ["BoltzTraP2 interpolated the bands from 735 irreducible k-points. The sums over the Fermi surface are at 300 K, without spin–orbit coupling. The plasma frequency is Drude's, unscreened. All electrons are taken to have one mean free path λ, which isn't calculated. Correlations that make electrons heavier are left out.", "These are the figures of the magnetic order that is given, and can change much with that order."], "caution": "The crystal's structure or ground state is in some doubt; see the notes after the results.", "values": {"plasma_frequency_eV": 3.29, "rms_fermi_velocity_1e5_m_per_s": 3.38, "resistivity_times_mean_free_path_1e-16_ohm_m2": 16.5, "lowest_plasma_frequency_eV": 3.19, "highest_plasma_frequency_eV": 3.35, "resistivity_times_mean_free_path_along_best_axis_1e-16_ohm_m2": 16.0, "resistivity_times_mean_free_path_along_worst_axis_1e-16_ohm_m2": 17.9, "spin_polarisation_of_current_percent": 2}, "structure": {"cell": {"a": 5.063, "c": 20.197}, "sites": [["La", "1a", 0, 0, 0], ["La", "1b", 0, 0, 0.5], ["La", "2g", 0, 0, 0.2507], ["La", "4i", 0, 0.5, 0.1265], ["La", "4i", 0, 0.5, 0.3755], ["In", "1c", 0.5, 0.5, 0], ["Sn", "1d", 0.5, 0.5, 0.5], ["Sn", "2h", 0.5, 0.5, 0.2505]], "relaxed_in": "r²SCAN", "starting_structure": "a calculated one from the Alexandria database"}, "ground_state": {"method": "r²SCAN", "program": "dft", "energy_above_hull_meV_per_atom": 0, "magnetic_order": "ferromagnetic", "kind_of_order_is_decided_in_this_method": false}, "notes_on_the_results": {"notes": ["The plasma frequency is 3.35 eV in the ab plane and 3.19 along c, with a root mean square of 3.29.", "The resistivity times λ is 16.0 × 10⁻¹⁶ Ω m² in the ab plane and 17.9 along c, with a harmonic mean of 16.5.", "The mean plasma frequency is 2.36 eV for the majority spin and 2.30 eV for the minority spin, which add in squares. In these sums the two spins have 0.57 and 0.60 states per eV and atom, with root-mean-square velocities of 3.47 and 3.30 × 10⁵ m/s. With one relaxation time, the current's spin polarisation is 2%, in favour of the majority spin.", "The remaining notes are on the crystal's structure and ground state.", "The magnetic order is undecided, since the lowest states are too close to rank with confidence. DFT often gives a metal weak moments that the real one lacks, so this one's may not be real."]}, "run_times": {"this_property": ["r²SCAN single point with band energies, 10 runs (16 atoms, 484 k-points, spin-polarised): from 82 s (bands at 30 k-points) to 3.3 min (bands at 320 k-points) on 16 vCPUs (AMD EPYC), summing to 23 min.", "BoltzTraP2, band interpolation and Boltzmann transport, 5 runs (16 atoms): from 5 s (31 bands, 30 irreducible k-points) to 14 s (33 bands, 735 irreducible k-points) on 4 vCPUs (AMD EPYC), summing to 38 s.", "Together these used 6.2 vCPU-hours."]}}